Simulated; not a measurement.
{"formula": "C11H14Cl2F4N2OOs", "space_group": "P-1", "property": "electric field gradients and quadrupole couplings", "method": {"name": "r²SCAN+rVV10", "program": "dft", "known_error": "These runs use the DFT code's usual PAW data, as the ground state did."}, "notes": ["The gradients are for atoms at rest. Vzz is the tensor's principal value of largest size. A coupling is the size of eQVzz/h, for the isotope's tabulated quadrupole moment Q (Stone, IAEA, INDC(NDS)-0833, 2021). A site's number counts its element's sites in the structure's order.", "Spin–orbit coupling is left out, which can move the gradients at and beside Os. In our tests it moved some heavy elements' by next to nothing, and Bi's in Bi₂Se₃ by over half.", "The gradients are those of the magnetic state, whose order, uneven filling of the orbitals or slight distortion can give a site a gradient or an asymmetry that the structure's symmetry forbids. Where it makes a site's atoms differ, the largest is given. An NQR line leaves out the hyperfine field of that order, which would split it.", "Our tests had no ²H, and no ¹⁴N in a molecule. Where water or a CH₃, NH₃ or NH₄ group turns, a measured coupling is an average, and can be far smaller.", "The gradient at Os depends on how its open d shell is filled, which spin–orbit coupling, left out here, can change. In our tests on four salts of Fe with nearly degenerate d orbitals, the splittings were mostly 1.6 to 3 times too large.", "The remaining notes are on the crystal's structure and ground state.", "Without a U, the gap in r²SCAN+rVV10 of a compound with moments on an open d shell can be several times too narrow.", "The magnetic orders were compared without spin–orbit coupling, which is strong on Os, and can change which is lowest.", "r²SCAN+rVV10 can choose the wrong magnetic order, or give one to a crystal that really has none."], "caution": "Some of these results are doubtful; see the notes after them.", "structure": {"cell": {"a": 7.73, "b": 9.832, "c": 10.342, "alpha": 83.4, "beta": 67.66, "gamma": 74.84}, "sites": [["N", "2i", 0.1706, 0.1764, 0.3569], ["N", "2i", 0.2867, 0.3148, 0.1498], ["H", "2i", 0.0175, 0.2896, 0.8187], ["H", "2i", 0.0018, 0.2964, 0.2464], ["H", "2i", 0.0782, 0.3954, 0.3402], ["H", "2i", 0.1643, 0.3751, 0.7312], ["H", "2i", 0.133, 0.3208, 0.0218], ["H", "2i", 0.1713, 0.297, 0.5087], ["H", "2i", 0.1771, 0.0472, 0.2087], ["H", "2i", 0.2609, 0.0857, 0.6503], ["H", "2i", 0.259, 0.6665, 0.9373], ["H", "2i", 0.2694, 0.8267, 0.338], ["H", "2i", 0.3103, 0.8455, 0.5625], ["H", "2i", 0.2798, 0.6468, 0.1749], ["H", "2i", 0.4122, 0.3445, 0.8042], ["H", "2i", 0.4528, 0.3114, 0.2689], ["Os", "1a", 0, 0, 0], ["Os", "1h", 0.5, 0.5, 0.5], ["C", "2i", 0.1196, 0.3036, 0.2763], ["C", "2i", 0.1936, 0.1905, 0.4776], ["C", "2i", 0.1983, 0.0485, 0.3061], ["C", "2i", 0.2442, 0.0727, 0.5535], ["C", "2i", 0.2488, 0.9284, 0.3791], ["C", "2i", 0.2713, 0.9398, 0.5043], ["C", "2i", 0.2705, 0.3244, 0.0236], ["C", "2i", 0.3898, 0.668, 0.9515], ["C", "2i", 0.4024, 0.6587, 0.0827], ["C", "2i", 0.4264, 0.3378, 0.905], ["C", "2i", 0.4522, 0.3185, 0.1641], ["O", "2i", 0.0356, 0.3853, 0.8017], ["Cl", "2i", 0.2363, 0.56, 0.4285], ["Cl", "2i", 0.319, 0.0208, 0.8914], ["F", "2i", 0.0499, 0.8481, 0.8795], ["F", "2i", 0.06, 0.8731, 0.1473], ["F", "2i", 0.3478, 0.6098, 0.6633], ["F", "2i", 0.4058, 0.3341, 0.6]], "relaxed_in": "r²SCAN+rVV10", "starting_structure": "a measured one from the Crystallography Open Database"}, "values": {"sites": {"N1": {"Vzz_1e21_V_per_m2": -2.51, "asymmetry": 0.43, "isotope": "14N", "quadrupole_coupling_size_MHz": 1.24, "highest_NQR_line_MHz": 1.07}, "N2": {"Vzz_1e21_V_per_m2": -2.93, "asymmetry": 0.48, "isotope": "14N", "quadrupole_coupling_size_MHz": 1.45, "highest_NQR_line_MHz": 1.26}, "H1": {"Vzz_1e21_V_per_m2": 3.65, "asymmetry": 0.13, "isotope": "2H", "quadrupole_coupling_size_MHz": 0.252, "highest_NQR_line_MHz": 0.198}, "H2": {"Vzz_1e21_V_per_m2": 2.44, "asymmetry": 0.1, "isotope": "2H", "quadrupole_coupling_size_MHz": 0.169, "highest_NQR_line_MHz": 0.131}, "H3": {"Vzz_1e21_V_per_m2": 2.46, "asymmetry": 0.07, "isotope": "2H", "quadrupole_coupling_size_MHz": 0.17, "highest_NQR_line_MHz": 0.13}, "H4": {"Vzz_1e21_V_per_m2": 3.75, "asymmetry": 0.12, "isotope": "2H", "quadrupole_coupling_size_MHz": 0.259, "highest_NQR_line_MHz": 0.202}, "H5": {"Vzz_1e21_V_per_m2": 2.65, "asymmetry": 0.1, "isotope": "2H", "quadrupole_coupling_size_MHz": 0.183, "highest_NQR_line_MHz": 0.142}, "H6": {"Vzz_1e21_V_per_m2": 2.58, "asymmetry": 0.1, "isotope": "2H", "quadrupole_coupling_size_MHz": 0.178, "highest_NQR_line_MHz": 0.138}, "H7": {"Vzz_1e21_V_per_m2": 2.58, "asymmetry": 0.1, "isotope": "2H", "quadrupole_coupling_size_MHz": 0.178, "highest_NQR_line_MHz": 0.138}, "H8": {"Vzz_1e21_V_per_m2": 2.61, "asymmetry": 0.07, "isotope": "2H", "quadrupole_coupling_size_MHz": 0.181, "highest_NQR_line_MHz": 0.138}, "H9": {"Vzz_1e21_V_per_m2": 2.75, "asymmetry": 0.06, "isotope": "2H", "quadrupole_coupling_size_MHz": 0.19, "highest_NQR_line_MHz": 0.145}, "H10": {"Vzz_1e21_V_per_m2": 2.72, "asymmetry": 0.05, "isotope": "2H", "quadrupole_coupling_size_MHz": 0.188, "highest_NQR_line_MHz": 0.143}, "H11": {"Vzz_1e21_V_per_m2": 2.62, "asymmetry": 0.03, "isotope": "2H", "quadrupole_coupling_size_MHz": 0.181, "highest_NQR_line_MHz": 0.137}, "H12": {"Vzz_1e21_V_per_m2": 2.67, "asymmetry": 0.03, "isotope": "2H", "quadrupole_coupling_size_MHz": 0.185, "highest_NQR_line_MHz": 0.14}, "H13": {"Vzz_1e21_V_per_m2": 2.63, "asymmetry": 0.06, "isotope": "2H", "quadrupole_coupling_size_MHz": 0.182, "highest_NQR_line_MHz": 0.139}, "H14": {"Vzz_1e21_V_per_m2": 2.7, "asymmetry": 0.1, "isotope": "2H", "quadrupole_coupling_size_MHz": 0.186, "highest_NQR_line_MHz": 0.144}, "Os1": {"Vzz_1e21_V_per_m2": 34.9, "asymmetry": 0.08, "Vzz_axis": "at 18° to its shortest bond (to F)", "isotope": "189Os", "quadrupole_coupling_size_MHz": 725, "highest_NQR_line_MHz": 363}, "Os2": {"Vzz_1e21_V_per_m2": 29.1, "asymmetry": 0.15, "Vzz_axis": "towards a neighbouring F", "isotope": "189Os", "quadrupole_coupling_size_MHz": 605, "highest_NQR_line_MHz": 304}, "C1": {"Vzz_1e21_V_per_m2": -4.64, "asymmetry": 0.76}, "C2": {"Vzz_1e21_V_per_m2": -3.88, "asymmetry": 0.65}, "C3": {"Vzz_1e21_V_per_m2": -3.93, "asymmetry": 0.69}, "C4": {"Vzz_1e21_V_per_m2": 3.74, "asymmetry": 0.27}, "C5": {"Vzz_1e21_V_per_m2": 3.64, "asymmetry": 0.21}, "C6": {"Vzz_1e21_V_per_m2": 4.88, "asymmetry": 0.08}, "C7": {"Vzz_1e21_V_per_m2": -3.93, "asymmetry": 0.67}, "C8": {"Vzz_1e21_V_per_m2": 3.56, "asymmetry": 0.21}, "C9": {"Vzz_1e21_V_per_m2": 4.86, "asymmetry": 0.11}, "C10": {"Vzz_1e21_V_per_m2": 3.56, "asymmetry": 0.25}, "C11": {"Vzz_1e21_V_per_m2": -3.61, "asymmetry": 0.59}, "O": {"Vzz_1e21_V_per_m2": -14.0, "asymmetry": 0.82, "isotope": "17O", "quadrupole_coupling_size_MHz": 8.64, "highest_NQR_line_MHz": 2.35}, "Cl1": {"Vzz_1e21_V_per_m2": 16.5, "asymmetry": 0.23, "isotope": "35Cl", "quadrupole_coupling_size_MHz": 32.6, "highest_NQR_line_MHz": 16.5}, "Cl2": {"Vzz_1e21_V_per_m2": 17.2, "asymmetry": 0.33, "isotope": "35Cl", "quadrupole_coupling_size_MHz": 34.0, "highest_NQR_line_MHz": 17.3}, "F1": {"Vzz_1e21_V_per_m2": 12.6, "asymmetry": 0.11}, "F2": {"Vzz_1e21_V_per_m2": 13.9, "asymmetry": 0.44}, "F3": {"Vzz_1e21_V_per_m2": 12.0, "asymmetry": 0.04}, "F4": {"Vzz_1e21_V_per_m2": 14.0, "asymmetry": 0.46}}}, "ground_state": {"method": "r²SCAN+rVV10", "program": "dft", "energy_above_hull_meV_per_atom": 245, "magnetic_order": "ferromagnetic", "kind_of_order_is_decided_in_this_method": false}, "notes_on_the_results": {"notes": ["By Löwdin's projections in the DFT code, Os1's d orbitals hold 5.90 electrons, and dxy + dx²−y² − (dxz + dyz)/2 − dz² is +0.81, with z along the axis of Vzz; Os2's d orbitals hold 5.91 electrons, and dxy + dx²−y² − (dxz + dyz)/2 − dz² is +0.79, with z along the axis of Vzz. These counts move charge from anions to cations, so they compare only between sites with like neighbours, and to about 0.03 electron. A positive imbalance makes Vzz more positive, but uneven p orbitals, which aren't counted, often outweigh it.", "We haven't compared a gradient at Os1 and Os2 with measurement, so the known error doesn't cover it.", "Where the asymmetry is near 1, Vzz's sign and axis say little.", "The remaining notes are on the crystal's structure and ground state.", "Its volume ends 5% smaller than in the measured structure from which it began. The calculation leaves out thermal and zero-point expansion.", "The magnetic order is undecided, since the lowest states are too close to rank with confidence."]}, "run_times": {"this_property": ["r²SCAN+rVV10 single point with electric field gradients (70 atoms, 80 k-points, spin-polarised): 2.4 min on 16 vCPUs (Intel Xeon).", "r²SCAN+rVV10 single point (70 atoms, 80 k-points, spin-polarised): 5.8 min on 16 vCPUs (Intel Xeon).", "Together these used 2.2 vCPU-hours."]}}